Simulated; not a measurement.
{"title": "Y in place of Ga, by its depth in GaN(10-10)", "sort": "surface segregation", "process": "epitaxy on GaN from the vapour, or its doping, pretreatment or contamination", "equation": "Y (deep) + Ga (shallow) → Y (shallow) + Ga (deep)", "surface": "GaN(10-10): the unreconstructed m-plane. It is clean.", "series": [{"series": "surface segregation, as the dopant changes (its sublattice: cation sites; crystal: GaN; face: (10-10); cover: none)", "what_changes": "the dopant", "here": "Y"}, {"series": "surface segregation, as the face changes (dopant: Y; its sublattice: cation sites; crystal: GaN; cover: none)", "what_changes": "the face", "here": "(10-10)"}, {"series": "surface segregation, as the crystal changes (dopant: Y; its sublattice: cation sites; face: (10-10); cover: none)", "what_changes": "the crystal", "here": "GaN"}], "method": {"slab": "The slab has 10 atomic layers, and was built at the bulk's r²SCAN+rVV10 lattice constants. Its lowest two layers are held, as is the underside's ending of H. The top's reconstruction and cover were chosen, and weren't tested against others. The dopant was relaxed from the lattice's sites. No other form, such as an interstitial, was searched for. For this record DFT relaxed all but the 48 held atoms of the slab's 176 (Ga₇₉YN₈₀H₁₆), in a periodic cell of 12.71 by 10.35 Å at 90° (1.32 nm²) that is 25 Å high.", "dft": "Plane-wave PAW DFT in our DFT code, with a cutoff of 510 eV (around which the plane waves fade out), a 2×2 mesh of k-points shifted from Γ by 0.5 and 0.5 of a step, Gaussian smearing of 0.02 eV and a dipole correction. Structures were converged on r²SCAN+rVV10's own forces, to 0.03 eV/Å unless a doubt says otherwise, by our optimiser, in which a learned potential only chooses the next point. Each energy is then a single point with a search for lower electronic states, magnetic ones included. The values in HSE06-D3(BJ), rev-vdW-DF2, RPBE and ωB97M-V are such single points on r²SCAN+rVV10's structures, and not those methods' own minima or saddles. RPBE has no dispersion term, so can put a state that dispersion binds, as it does a large adsorbed molecule, far too high.", "search": "Each slab was relaxed by DFT from the built lattice, with no search for rebuilt forms, so a lower form may exist."}, "known_errors": ["This sort of step missed our check against measurements. Against 6 measured segregation enthalpies on Si(001) and Ge(001), r²SCAN+rVV10 was off by 0.29 eV on average (53% of their mean size), and too low in 4. On the same structures the error was 0.30 eV (53%) in HSE06-D3(BJ), 0.26 eV (47%) in rev-vdW-DF2, 0.28 eV (51%) in RPBE. Of 9 differences over 0.3 eV between those cases, r²SCAN+rVV10 had the right sign in 8, and was off by 0.39 eV (72%) on average. The references are all one laboratory's, from growth that may not have reached equilibrium, and no compound was checked.", "On our structures, mostly of non-metals, VASP's single points repeated 133 of r²SCAN+rVV10's barriers to 0.008 eV on average (1% of their mean size), and 159 reaction energies to 0.012 eV (1%). A finer k-mesh moved such values by under 0.01 eV on average (under 1%), and by 0.17 eV at most.", "Segregation energies can depend more on the k-mesh than that average, where the dopant gives a carrier. A dopant can also give its carrier to the surface's own states, and its energy then needn't have levelled off by the deep reference's layer.", "Energies are electronic ones, extrapolated to no smearing, with no zero-point, thermal or entropy terms and no spin–orbit coupling. They hold for this slab and coverage, and the slab's size wasn't varied for this case."], "values": [{"quantity": "segregation energy to the top atomic layer", "definition": "The neutral slab's energy with the Y atom there, less that with it in the sixth atomic layer, so it's negative where the shallower site is favoured. There is one Y atom to 132 Å² of the face, so neither state is the dilute bulk's.", "eV": {"r²SCAN+rVV10": -1.61, "HSE06-D3(BJ)": -1.42, "rev-vdW-DF2": -1.51, "RPBE": -1.52, "ωB97M-V": -1.6}, "agreement": "The slab's 4 methods with dispersion agree on the sign, and span 0.19 eV, or 12% of r²SCAN+rVV10's value. RPBE, without dispersion, has the same sign as r²SCAN+rVV10."}, {"quantity": "segregation energy to the second atomic layer", "definition": "As for the value before, at this site.", "eV": {"r²SCAN+rVV10": -0.28, "HSE06-D3(BJ)": -0.2, "rev-vdW-DF2": -0.25, "RPBE": -0.25, "ωB97M-V": -0.26}, "agreement": "The slab's 4 methods with dispersion agree on the sign, and span 0.08 eV, or 29% of r²SCAN+rVV10's value. RPBE, without dispersion, has the same sign as r²SCAN+rVV10."}, {"quantity": "segregation energy to the third atomic layer", "definition": "As for the value before, at this site.", "eV": {"r²SCAN+rVV10": -0.33, "HSE06-D3(BJ)": -0.24, "rev-vdW-DF2": -0.35, "RPBE": -0.37, "ωB97M-V": -0.31}, "agreement": "The slab's 4 methods with dispersion agree on the sign, and span 0.11 eV, or 33% of r²SCAN+rVV10's value. RPBE, without dispersion, has the same sign as r²SCAN+rVV10."}, {"quantity": "segregation energy to the fourth atomic layer", "definition": "As for the value before, at this site.", "eV": {"r²SCAN+rVV10": -0.04, "HSE06-D3(BJ)": -0.03, "rev-vdW-DF2": -0.02, "RPBE": -0.03, "ωB97M-V": -0.04}, "agreement": "The slab's 4 methods with dispersion agree on the sign, and span 0.02 eV."}], "states": {"about": "All of these are r²SCAN+rVV10's, unless a key names another method. An atom's number is its place in the cell, and a bonded neighbour is any atom within about 1.3 times the sum of the covalent radii, which at a saddle can be a mere contact. A slab's gap and edges are those of the whole thin slab at its k-points, surface states and underside included, so they aren't the material's own. Those points omit Γ, so they can overstate even the slab's gap, and serve only to compare states. The dipole is the whole cell's, and is positive where its positive end is on top.", "each": [{"state": "Y in the top atomic layer", "formula": "Ga₇₉YN₈₀H₁₆", "forms_relaxed_by_dft": 1, "bonded_neighbours_Å": {"Y2": "N6 2.09, N23 2.21, N22 2.21"}, "bader_charges_e": {"Y2": 2.01}, "gap_eV": {"r²SCAN+rVV10": 2.6, "HSE06-D3(BJ)": 3.37}, "band_edges_from_the_vacuum_eV": {"r²SCAN+rVV10": {"highest_filled": -5.23, "lowest_empty": -2.63}, "HSE06-D3(BJ)": {"highest_filled": -5.62, "lowest_empty": -2.25}}, "dipole_e_Å": 0.64, "positions_Å": "Y2 4.77 2.41 19.87; N6 4.77 4.46 19.44; N22 3.11 1.90 18.49; N23 6.42 1.90 18.49"}, {"state": "Y in the second atomic layer", "formula": "Ga₇₉YN₈₀H₁₆", "forms_relaxed_by_dft": 1, "bonded_neighbours_Å": {"Y18": "N14 2.14, N13 2.14, N22 2.21, N46 2.29"}, "bader_charges_e": {"Y18": 1.99}, "gap_eV": {"r²SCAN+rVV10": 2.48, "HSE06-D3(BJ)": 3.35}, "band_edges_from_the_vacuum_eV": {"r²SCAN+rVV10": {"highest_filled": -5.86, "lowest_empty": -3.37}, "HSE06-D3(BJ)": {"highest_filled": -6.31, "lowest_empty": -2.95}}, "dipole_e_Å": 0.1, "positions_Å": "N13 1.37 -0.82 19.67; N14 4.98 -0.82 19.67; Y18 3.18 -0.06 18.81; N22 3.18 2.13 18.55; N46 3.18 -0.68 16.60"}, {"state": "Y in the third atomic layer", "formula": "Ga₇₉YN₈₀H₁₆", "forms_relaxed_by_dft": 1, "bonded_neighbours_Å": {"Y34": "N54 2.17, N53 2.17, N38 2.22, N22 2.33, N46 2.95"}, "bader_charges_e": {"Y34": 2.0}, "gap_eV": {"r²SCAN+rVV10": 2.64, "HSE06-D3(BJ)": 3.46}, "band_edges_from_the_vacuum_eV": {"r²SCAN+rVV10": {"highest_filled": -5.87, "lowest_empty": -3.24}, "HSE06-D3(BJ)": {"highest_filled": -6.26, "lowest_empty": -2.81}}, "dipole_e_Å": 0.23, "positions_Å": "N22 3.18 1.84 19.07; Y34 3.18 2.42 16.82; N38 3.18 4.63 16.68; N46 3.18 -0.54 16.74; N53 1.43 1.87 15.65; N54 4.92 1.87 15.65"}, {"state": "Y in the fourth atomic layer", "formula": "Ga₇₉YN₈₀H₁₆", "forms_relaxed_by_dft": 1, "bonded_neighbours_Å": {"Y50": "N47 2.17, N46 2.17, N78 2.20, N54 2.21"}, "bader_charges_e": {"Y50": 2.0}, "gap_eV": {"r²SCAN+rVV10": 2.62, "HSE06-D3(BJ)": 3.49}, "band_edges_from_the_vacuum_eV": {"r²SCAN+rVV10": {"highest_filled": -5.95, "lowest_empty": -3.33}, "HSE06-D3(BJ)": {"highest_filled": -6.39, "lowest_empty": -2.9}}, "dipole_e_Å": 0.1, "positions_Å": "N46 2.96 -0.74 16.83; N47 6.58 -0.74 16.83; Y50 4.77 -0.08 15.83; N54 4.77 2.12 15.76; N78 4.77 -0.72 13.73"}, {"state": "Y in the sixth atomic layer", "formula": "Ga₇₉YN₈₀H₁₆", "forms_relaxed_by_dft": 1, "bonded_neighbours_Å": {"Y82": "N110 2.17, N78 2.17, N77 2.17, N86 2.20"}, "bader_charges_e": {"Y82": 1.99}, "gap_eV": {"r²SCAN+rVV10": 2.69, "HSE06-D3(BJ)": 3.53}, "band_edges_from_the_vacuum_eV": {"r²SCAN+rVV10": {"highest_filled": -5.99, "lowest_empty": -3.3}, "HSE06-D3(BJ)": {"highest_filled": -6.4, "lowest_empty": -2.87}}, "dipole_e_Å": 0.11, "positions_Å": "N77 1.37 -0.74 14.07; N78 4.98 -0.74 14.07; Y82 3.18 -0.08 13.05; N86 3.18 2.12 13.00; N110 3.18 -0.73 10.98"}]}, "run_times": ["r²SCAN+rVV10 relaxation in our DFT code, with the learned potential PET-MAD choosing the steps, 5 runs (176 atoms): 193 to 369 s each on 16 vCPUs (AMD EPYC, Intel Xeon).", "r²SCAN+rVV10 single point in our DFT code, with a search for lower electronic states, 5 runs (176 atoms): 286 to 376 s each on 16 vCPUs (AMD EPYC, Intel Xeon, Intel Xeon 6975P-C).", "rev-vdW-DF2 single point in our DFT code, with a search for lower electronic states, 5 runs (176 atoms): 137 to 239 s each on 16 vCPUs (AMD EPYC, Intel Xeon).", "RPBE single point in our DFT code, with a search for lower electronic states, 5 runs (176 atoms): 129 to 337 s each on 16 vCPUs (AMD EPYC, Intel Xeon, Intel Xeon 6975P-C).", "HSE06-D3(BJ) single point in our DFT code, with a search for lower electronic states, 5 runs (176 atoms): 31 to 34 s each on one H100.", "ωB97M-V single point in our DFT code, with a search for lower electronic states, 5 runs (176 atoms): 78 to 83 s each on one H100."]}